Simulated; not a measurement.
{"series": "HCl splitting across the bonds of organosilicate glass (SiCOH) with two methyl groups to three Si", "what_changes": "the bond", "about": "These values are gathered from the members' own records, and the series may have further members that aren't given here. A pair of members is compared in the methods that have both. The methods disagree on it if two put it in opposite orders, each by more than any stated margin, and it's otherwise too close to tell if one is within that margin. Signs are counted likewise. A percentage is null where the mean size is within the margin. Agreement between methods doesn't show that they're right.", "quantities": [{"quantity": "the lowest top over the free gas, in eV", "methods_and_checks": ["Plane-wave PAW DFT in VASP 6.6.1, at Γ, in periodic amorphous cells with no surface, which a learned potential quenched or annealed and DFT relaxed. The learned potential PET-MAD searched the bonds, and r²SCAN+rVV10 repeated a few. The other methods are single points at its structures. A molecule H–Y splits across a bond M–X, to give M–Y and X–H. It reacts, with no second one to help it, and energies have no zero-point term. A top is a path's highest saddle, and its barrier counts from the lowest minimum found before it, inside the film. A lowest value is among the few bonds that DFT repeated, and a typical one is a mean over about three near the potential's median. Energies over the free gas include the strain of making room in a cell of fixed volume, which a surface would spare, and which can outweigh the bonds' own energies in a dense film or for a large molecule. At a metal, Y usually ends among several cations, of which M is only one and needn't be the nearest, so a film's different bonds can give much the same products. In a silicate X may have no second Si, so that the reaction there cuts no bridge between two Si. These reactions missed our thin check against measurements: the lowest energies of reaction were about 1.1 eV (530%) too low, the measured ones lay between our lowest and typical ones, and one of three orders was wrong. In small molecules all four functionals put such tops about 0.2 eV (15%) under CCSD(T)'s, so their agreement doesn't bound the error. A typical value is also unsure by about 0.2 eV (11 to 27%), from the choice of bonds. In films with a metal, a harder search moved values by up to 0.4 eV (about half their size), and a large molecule's typical ones by far more."], "members": [{"member": "Si–CH₃", "r²SCAN+rVV10": 1.27, "r²SCAN": 1.49, "rev-vdW-DF2": 1.28, "PBE0-D3(BJ)": 1.35}, {"member": "Si–O", "r²SCAN+rVV10": 0.74, "r²SCAN": 0.98, "rev-vdW-DF2": 0.74, "PBE0-D3(BJ)": 0.76}], "agreement": {"margin": 0.1, "all methods": {"on_each_member's_sign": {"agree": 2, "disagree": 0}, "on_each_pair's_order": {"agree": 1, "disagree": 0}}, "r²SCAN against r²SCAN+rVV10": {"on_each_member's_sign": {"agree": 2, "disagree": 0}, "on_each_pair's_order": {"agree": 1, "disagree": 0}, "mean_difference": 0.23, "mean_absolute_difference_as_percent_of_the_mean_size": 22.9, "mean_absolute_difference_in_changes_between_members_as_percent_of_their_mean_size": 3.8}, "rev-vdW-DF2 against r²SCAN+rVV10": {"on_each_member's_sign": {"agree": 2, "disagree": 0}, "on_each_pair's_order": {"agree": 1, "disagree": 0}, "mean_difference": 0.005, "mean_absolute_difference_as_percent_of_the_mean_size": 0.5, "mean_absolute_difference_in_changes_between_members_as_percent_of_their_mean_size": 1.9}, "PBE0-D3(BJ) against r²SCAN+rVV10": {"on_each_member's_sign": {"agree": 2, "disagree": 0}, "on_each_pair's_order": {"agree": 1, "disagree": 0}, "mean_difference": 0.05, "mean_absolute_difference_as_percent_of_the_mean_size": 5.0, "mean_absolute_difference_in_changes_between_members_as_percent_of_their_mean_size": 11.3}}}, {"quantity": "the barrier at the bond with the lowest top, in eV", "methods_and_checks": ["Plane-wave PAW DFT in VASP 6.6.1, at Γ, in periodic amorphous cells with no surface, which a learned potential quenched or annealed and DFT relaxed. The learned potential PET-MAD searched the bonds, and r²SCAN+rVV10 repeated a few. The other methods are single points at its structures. A molecule H–Y splits across a bond M–X, to give M–Y and X–H. It reacts, with no second one to help it, and energies have no zero-point term. A top is a path's highest saddle, and its barrier counts from the lowest minimum found before it, inside the film. A lowest value is among the few bonds that DFT repeated, and a typical one is a mean over about three near the potential's median. Energies over the free gas include the strain of making room in a cell of fixed volume, which a surface would spare, and which can outweigh the bonds' own energies in a dense film or for a large molecule. At a metal, Y usually ends among several cations, of which M is only one and needn't be the nearest, so a film's different bonds can give much the same products. In a silicate X may have no second Si, so that the reaction there cuts no bridge between two Si. These reactions missed our thin check against measurements: the lowest energies of reaction were about 1.1 eV (530%) too low, the measured ones lay between our lowest and typical ones, and one of three orders was wrong. In small molecules all four functionals put such tops about 0.2 eV (15%) under CCSD(T)'s, so their agreement doesn't bound the error. A typical value is also unsure by about 0.2 eV (11 to 27%), from the choice of bonds. In films with a metal, a harder search moved values by up to 0.4 eV (about half their size), and a large molecule's typical ones by far more."], "members": [{"member": "Si–CH₃", "r²SCAN+rVV10": 1.64, "r²SCAN": 1.65, "rev-vdW-DF2": 1.64, "PBE0-D3(BJ)": 1.7}, {"member": "Si–O", "r²SCAN+rVV10": 0.98, "r²SCAN": 0.97, "rev-vdW-DF2": 0.89, "PBE0-D3(BJ)": 0.97}], "agreement": {"margin": 0.1, "all methods": {"on_each_member's_sign": {"agree": 2, "disagree": 0}, "on_each_pair's_order": {"agree": 1, "disagree": 0}}, "r²SCAN against r²SCAN+rVV10": {"on_each_member's_sign": {"agree": 2, "disagree": 0}, "on_each_pair's_order": {"agree": 1, "disagree": 0}, "mean_difference": 0.0, "mean_absolute_difference_as_percent_of_the_mean_size": 0.8, "mean_absolute_difference_in_changes_between_members_as_percent_of_their_mean_size": 3.0}, "rev-vdW-DF2 against r²SCAN+rVV10": {"on_each_member's_sign": {"agree": 2, "disagree": 0}, "on_each_pair's_order": {"agree": 1, "disagree": 0}, "mean_difference": -0.045, "mean_absolute_difference_as_percent_of_the_mean_size": 3.4, "mean_absolute_difference_in_changes_between_members_as_percent_of_their_mean_size": 13.6}, "PBE0-D3(BJ) against r²SCAN+rVV10": {"on_each_member's_sign": {"agree": 2, "disagree": 0}, "on_each_pair's_order": {"agree": 1, "disagree": 0}, "mean_difference": 0.025, "mean_absolute_difference_as_percent_of_the_mean_size": 2.7, "mean_absolute_difference_in_changes_between_members_as_percent_of_their_mean_size": 10.6}}}, {"quantity": "the lowest energy of reaction, in eV", "methods_and_checks": ["Plane-wave PAW DFT in VASP 6.6.1, at Γ, in periodic amorphous cells with no surface, which a learned potential quenched or annealed and DFT relaxed. The learned potential PET-MAD searched the bonds, and r²SCAN+rVV10 repeated a few. The other methods are single points at its structures. A molecule H–Y splits across a bond M–X, to give M–Y and X–H. It reacts, with no second one to help it, and energies have no zero-point term. A top is a path's highest saddle, and its barrier counts from the lowest minimum found before it, inside the film. A lowest value is among the few bonds that DFT repeated, and a typical one is a mean over about three near the potential's median. Energies over the free gas include the strain of making room in a cell of fixed volume, which a surface would spare, and which can outweigh the bonds' own energies in a dense film or for a large molecule. At a metal, Y usually ends among several cations, of which M is only one and needn't be the nearest, so a film's different bonds can give much the same products. In a silicate X may have no second Si, so that the reaction there cuts no bridge between two Si. These reactions missed our thin check against measurements: the lowest energies of reaction were about 1.1 eV (530%) too low, the measured ones lay between our lowest and typical ones, and one of three orders was wrong. In small molecules all four functionals put such tops about 0.2 eV (15%) under CCSD(T)'s, so their agreement doesn't bound the error. A typical value is also unsure by about 0.2 eV (11 to 27%), from the choice of bonds. In films with a metal, a harder search moved values by up to 0.4 eV (about half their size), and a large molecule's typical ones by far more."], "members": [{"member": "Si–CH₃", "r²SCAN+rVV10": -1.14, "r²SCAN": -1.15, "rev-vdW-DF2": -1.06, "PBE0-D3(BJ)": -1.09}, {"member": "Si–O", "r²SCAN+rVV10": -0.25, "r²SCAN": -0.01, "rev-vdW-DF2": -0.23, "PBE0-D3(BJ)": -0.23}], "agreement": {"margin": 0.1, "all methods": {"on_each_member's_sign": {"agree": 1, "disagree": 0, "too_close_to_tell": 1}, "on_each_pair's_order": {"agree": 1, "disagree": 0}}, "r²SCAN against r²SCAN+rVV10": {"on_each_member's_sign": {"agree": 1, "disagree": 0, "too_close_to_tell": 1}, "on_each_pair's_order": {"agree": 1, "disagree": 0}, "mean_difference": 0.115, "mean_absolute_difference_as_percent_of_the_mean_size": 18.0, "mean_absolute_difference_in_changes_between_members_as_percent_of_their_mean_size": 28.1}, "rev-vdW-DF2 against r²SCAN+rVV10": {"on_each_member's_sign": {"agree": 2, "disagree": 0}, "on_each_pair's_order": {"agree": 1, "disagree": 0}, "mean_difference": 0.05, "mean_absolute_difference_as_percent_of_the_mean_size": 7.2, "mean_absolute_difference_in_changes_between_members_as_percent_of_their_mean_size": 6.7}, "PBE0-D3(BJ) against r²SCAN+rVV10": {"on_each_member's_sign": {"agree": 2, "disagree": 0}, "on_each_pair's_order": {"agree": 1, "disagree": 0}, "mean_difference": 0.035, "mean_absolute_difference_as_percent_of_the_mean_size": 5.0, "mean_absolute_difference_in_changes_between_members_as_percent_of_their_mean_size": 3.4}}}, {"quantity": "a typical top over the free gas, in eV", "methods_and_checks": ["Plane-wave PAW DFT in VASP 6.6.1, at Γ, in periodic amorphous cells with no surface, which a learned potential quenched or annealed and DFT relaxed. The learned potential PET-MAD searched the bonds, and r²SCAN+rVV10 repeated a few. The other methods are single points at its structures. A molecule H–Y splits across a bond M–X, to give M–Y and X–H. It reacts, with no second one to help it, and energies have no zero-point term. A top is a path's highest saddle, and its barrier counts from the lowest minimum found before it, inside the film. A lowest value is among the few bonds that DFT repeated, and a typical one is a mean over about three near the potential's median. Energies over the free gas include the strain of making room in a cell of fixed volume, which a surface would spare, and which can outweigh the bonds' own energies in a dense film or for a large molecule. At a metal, Y usually ends among several cations, of which M is only one and needn't be the nearest, so a film's different bonds can give much the same products. In a silicate X may have no second Si, so that the reaction there cuts no bridge between two Si. These reactions missed our thin check against measurements: the lowest energies of reaction were about 1.1 eV (530%) too low, the measured ones lay between our lowest and typical ones, and one of three orders was wrong. In small molecules all four functionals put such tops about 0.2 eV (15%) under CCSD(T)'s, so their agreement doesn't bound the error. A typical value is also unsure by about 0.2 eV (11 to 27%), from the choice of bonds. In films with a metal, a harder search moved values by up to 0.4 eV (about half their size), and a large molecule's typical ones by far more."], "members": [{"member": "Si–CH₃", "note": "It's over 3 bonds.", "r²SCAN+rVV10": 1.62, "r²SCAN": 1.88, "rev-vdW-DF2": 1.68, "PBE0-D3(BJ)": 1.73}, {"member": "Si–O", "note": "It's over 3 bonds.", "r²SCAN+rVV10": 1.26, "r²SCAN": 1.52, "rev-vdW-DF2": 1.23, "PBE0-D3(BJ)": 1.31}], "agreement": {"margin": 0.1, "all methods": {"on_each_member's_sign": {"agree": 2, "disagree": 0}, "on_each_pair's_order": {"agree": 1, "disagree": 0}}, "r²SCAN against r²SCAN+rVV10": {"on_each_member's_sign": {"agree": 2, "disagree": 0}, "on_each_pair's_order": {"agree": 1, "disagree": 0}, "mean_difference": 0.26, "mean_absolute_difference_as_percent_of_the_mean_size": 18.1, "mean_absolute_difference_in_changes_between_members_as_percent_of_their_mean_size": 0.0}, "rev-vdW-DF2 against r²SCAN+rVV10": {"on_each_member's_sign": {"agree": 2, "disagree": 0}, "on_each_pair's_order": {"agree": 1, "disagree": 0}, "mean_difference": 0.015, "mean_absolute_difference_as_percent_of_the_mean_size": 3.1, "mean_absolute_difference_in_changes_between_members_as_percent_of_their_mean_size": 25.0}, "PBE0-D3(BJ) against r²SCAN+rVV10": {"on_each_member's_sign": {"agree": 2, "disagree": 0}, "on_each_pair's_order": {"agree": 1, "disagree": 0}, "mean_difference": 0.08, "mean_absolute_difference_as_percent_of_the_mean_size": 5.6, "mean_absolute_difference_in_changes_between_members_as_percent_of_their_mean_size": 16.7}}}, {"quantity": "a typical barrier, in eV", "methods_and_checks": ["Plane-wave PAW DFT in VASP 6.6.1, at Γ, in periodic amorphous cells with no surface, which a learned potential quenched or annealed and DFT relaxed. The learned potential PET-MAD searched the bonds, and r²SCAN+rVV10 repeated a few. The other methods are single points at its structures. A molecule H–Y splits across a bond M–X, to give M–Y and X–H. It reacts, with no second one to help it, and energies have no zero-point term. A top is a path's highest saddle, and its barrier counts from the lowest minimum found before it, inside the film. A lowest value is among the few bonds that DFT repeated, and a typical one is a mean over about three near the potential's median. Energies over the free gas include the strain of making room in a cell of fixed volume, which a surface would spare, and which can outweigh the bonds' own energies in a dense film or for a large molecule. At a metal, Y usually ends among several cations, of which M is only one and needn't be the nearest, so a film's different bonds can give much the same products. In a silicate X may have no second Si, so that the reaction there cuts no bridge between two Si. These reactions missed our thin check against measurements: the lowest energies of reaction were about 1.1 eV (530%) too low, the measured ones lay between our lowest and typical ones, and one of three orders was wrong. In small molecules all four functionals put such tops about 0.2 eV (15%) under CCSD(T)'s, so their agreement doesn't bound the error. A typical value is also unsure by about 0.2 eV (11 to 27%), from the choice of bonds. In films with a metal, a harder search moved values by up to 0.4 eV (about half their size), and a large molecule's typical ones by far more."], "members": [{"member": "Si–CH₃", "note": "It's over 3 bonds.", "r²SCAN+rVV10": 1.84, "r²SCAN": 1.87, "rev-vdW-DF2": 1.84, "PBE0-D3(BJ)": 1.91}, {"member": "Si–O", "note": "It's over 3 bonds.", "r²SCAN+rVV10": 1.66, "r²SCAN": 1.7, "rev-vdW-DF2": 1.59, "PBE0-D3(BJ)": 1.69}], "agreement": {"margin": 0.1, "all methods": {"on_each_member's_sign": {"agree": 2, "disagree": 0}, "on_each_pair's_order": {"agree": 1, "disagree": 0}}, "r²SCAN against r²SCAN+rVV10": {"on_each_member's_sign": {"agree": 2, "disagree": 0}, "on_each_pair's_order": {"agree": 1, "disagree": 0}, "mean_difference": 0.035, "mean_absolute_difference_as_percent_of_the_mean_size": 2.0, "mean_absolute_difference_in_changes_between_members_as_percent_of_their_mean_size": 5.6}, "rev-vdW-DF2 against r²SCAN+rVV10": {"on_each_member's_sign": {"agree": 2, "disagree": 0}, "on_each_pair's_order": {"agree": 1, "disagree": 0}, "mean_difference": -0.035, "mean_absolute_difference_as_percent_of_the_mean_size": 2.0, "mean_absolute_difference_in_changes_between_members_as_percent_of_their_mean_size": 38.9}, "PBE0-D3(BJ) against r²SCAN+rVV10": {"on_each_member's_sign": {"agree": 2, "disagree": 0}, "on_each_pair's_order": {"agree": 1, "disagree": 0}, "mean_difference": 0.05, "mean_absolute_difference_as_percent_of_the_mean_size": 2.9, "mean_absolute_difference_in_changes_between_members_as_percent_of_their_mean_size": 22.2}}}, {"quantity": "a typical energy of reaction, in eV", "methods_and_checks": ["Plane-wave PAW DFT in VASP 6.6.1, at Γ, in periodic amorphous cells with no surface, which a learned potential quenched or annealed and DFT relaxed. The learned potential PET-MAD searched the bonds, and r²SCAN+rVV10 repeated a few. The other methods are single points at its structures. A molecule H–Y splits across a bond M–X, to give M–Y and X–H. It reacts, with no second one to help it, and energies have no zero-point term. A top is a path's highest saddle, and its barrier counts from the lowest minimum found before it, inside the film. A lowest value is among the few bonds that DFT repeated, and a typical one is a mean over about three near the potential's median. Energies over the free gas include the strain of making room in a cell of fixed volume, which a surface would spare, and which can outweigh the bonds' own energies in a dense film or for a large molecule. At a metal, Y usually ends among several cations, of which M is only one and needn't be the nearest, so a film's different bonds can give much the same products. In a silicate X may have no second Si, so that the reaction there cuts no bridge between two Si. These reactions missed our thin check against measurements: the lowest energies of reaction were about 1.1 eV (530%) too low, the measured ones lay between our lowest and typical ones, and one of three orders was wrong. In small molecules all four functionals put such tops about 0.2 eV (15%) under CCSD(T)'s, so their agreement doesn't bound the error. A typical value is also unsure by about 0.2 eV (11 to 27%), from the choice of bonds. In films with a metal, a harder search moved values by up to 0.4 eV (about half their size), and a large molecule's typical ones by far more."], "members": [{"member": "Si–CH₃", "note": "It's over 3 bonds.", "r²SCAN+rVV10": -1.07, "r²SCAN": -1.08, "rev-vdW-DF2": -1.0, "PBE0-D3(BJ)": -1.02}, {"member": "Si–O", "note": "It's over 3 bonds.", "r²SCAN+rVV10": 0.43, "r²SCAN": 0.7, "rev-vdW-DF2": 0.49, "PBE0-D3(BJ)": 0.44}], "agreement": {"margin": 0.1, "all methods": {"on_each_member's_sign": {"agree": 2, "disagree": 0}, "on_each_pair's_order": {"agree": 1, "disagree": 0}}, "r²SCAN against r²SCAN+rVV10": {"on_each_member's_sign": {"agree": 2, "disagree": 0}, "on_each_pair's_order": {"agree": 1, "disagree": 0}, "mean_difference": 0.13, "mean_absolute_difference_as_percent_of_the_mean_size": 18.7, "mean_absolute_difference_in_changes_between_members_as_percent_of_their_mean_size": 18.7}, "rev-vdW-DF2 against r²SCAN+rVV10": {"on_each_member's_sign": {"agree": 2, "disagree": 0}, "on_each_pair's_order": {"agree": 1, "disagree": 0}, "mean_difference": 0.065, "mean_absolute_difference_as_percent_of_the_mean_size": 8.7, "mean_absolute_difference_in_changes_between_members_as_percent_of_their_mean_size": 0.7}, "PBE0-D3(BJ) against r²SCAN+rVV10": {"on_each_member's_sign": {"agree": 2, "disagree": 0}, "on_each_pair's_order": {"agree": 1, "disagree": 0}, "mean_difference": 0.03, "mean_absolute_difference_as_percent_of_the_mean_size": 4.0, "mean_absolute_difference_in_changes_between_members_as_percent_of_their_mean_size": 2.7}}}]}